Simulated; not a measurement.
{"material": "amorphous SiO₂/largely crystalline HfO₂ with an oxide layer of 75% Sc and 25% Nb", "family": "dipole layers between amorphous silica and largely crystalline hafnia", "design": {"dopant": "Sc", "codopant": "Nb", "share": 25}, "added_cations_1e14_per_cm2": {"Nb": 1.81, "Sc": 5.44}, "method": "Learned potentials made this structure. NEP89 quenched the two films, and PET-MAD relaxed them, and then, with every mass set to 25 u, melted the middle of the stack at 5000 K, held it at 3200 K for 4.5 ps, cooled it to 1400 K in 9 ps and then to 100 K, and relaxed it. r²SCAN at 500 eV (PAW, Γ point, dipole correction) then relaxed it for up to 12 steps, towards 0.12 eV/Å. Atoms tagged 0 stayed where the potentials put them, and those tagged 2 moved as one body. The undoped stacks' and crystalline oxides' values were calculated beforehand in the DFT code, with the same PAW files. A threshold shift is the vacuum step of a blank, which is the same stack with a layer of HfO₂, less this stack's.", "check_against_measurements": "This method missed its check: for six elements, differences between mean shifts were 0.32 V off, where 0.25 was allowed and predicting no change gives 0.44. That supports a large change's direction, and not its size. The other quantities are unchecked. No measured shift was compared for Nb. Measured with Sc alone, in other stacks: −0.05 V for a whole film of its oxide, with fixed charge taken out (Adachi et al., ECS Transactions 11(4), 157, 2007).", "limits": "There is no silicon channel, gate metal or fixed charge, and the layer was put at the interface by hand. The potentials have no explicit long-range electrostatics. PET-MAD's energies favour large dipoles more than r²SCAN's do, so it probably exaggerates differences between layers. The slab's free faces can set its gap. The melt's height is fixed by an assumed volume for each oxide, which the added thickness mostly repeats.", "note": "This is one small glass. Its step scatters from glass to glass by 0.6 to 1.2 V, depending on the layer, so only the mean of many is a prediction. A state's shares are as the DFT code divides it among the atoms, and another division would give other shares.", "zero_of_the_shifts": "The blank only adds HfO₂ to HfO₂, which should shift nothing, yet its vacuum step lies 0.26 ± 0.05 V from that of the stack with no layer, for an unknown cause. So the zero of these shifts is unsure by about that much, and those from the blank were mostly more negative than the measured ones. This layer's mean shift is negative from the blank and positive from the stack with no layer, so the calculation doesn't show which way it moves a threshold.", "threshold_shift_of_all_cells_V": {"mean": -0.209, "standard_error": 0.058, "cells": 128, "mean_from_the_stack_with_no_layer": 0.055}, "r2SCAN": {"vacuum_step_hafnia_less_silica_eV": -0.855, "slab_gap_eV": 3.44, "highest_filled_state_shares": {"O": 0.95, "Si": 0.0, "Hf": 0.05, "Sc": 0.0, "Nb": 0.0}, "lowest_empty_state_shares": {"O": 0.33, "Si": 0.01, "Hf": 0.02, "Sc": 0.05, "Nb": 0.59}, "threshold_shift_V": -0.806, "largest_force_left_eV_per_angstrom": 0.083, "dopants": {"Nb": {"effective_coordination_number": 4.63, "oxygen_bond_angstrom": 1.901, "share_of_its_oxygens_on_Si": 0.4, "share_of_its_oxygens_on_Hf": 0.5}, "Sc": {"effective_coordination_number": 4.68, "oxygen_bond_angstrom": 2.053, "share_of_its_oxygens_on_Si": 0.26, "share_of_its_oxygens_on_Hf": 0.65}}, "Si_O_Si_bridges": 42, "oxygens_on_one_Si": 12, "O_O_bonds": 0}, "structure_from_the_learned_potentials": {"cell_angstrom": [10.5, 10.5, 29.0], "elements": "O O O O O O Si O O O O Si O Si O O O O O O Si Si O O O Si O O Si Si O O Si O O O Si Si O O O Si O Si O Si O O O O O Si Si Si O O Si Si O Si O Si O Si O O O Si O O O Si O Hf Hf O O Hf O Hf Hf O O Hf O O Hf O O O O O Hf Hf Hf O O O O O O Hf O Hf O O O Hf O Hf O Hf Hf Hf O O Hf O O O O O O Hf O O O O O O O O Hf O O O Hf Hf O O Hf Hf O O Sc O Nb O Nb O O O Sc Sc O Sc O O O Sc O Sc O O O O", "tags": "0111001010010010101010111001010000101100101101000110011100100100110111011222112211222222211111112221222212221112211111212111122211211221212221111111111111111111111111", "positions_angstrom": [[5.513, 0.102, 5.547], [9.43, 0.669, 9.768], [0.442, 4.492, 18.431], [6.496, 6.94, 10.073], [1.048, 9.253, 6.31], [4.401, 6.578, 8.435], [4.336, 3.757, 9.701], [0.268, 1.223, 5.506], [7.994, 0.292, 12.047], [9.171, 1.807, 7.492], [7.974, 6.078, 5.378], [9.237, 7.109, 13.256], [6.774, 4.021, 6.356], [9.333, 6.546, 8.119], [6.854, 9.096, 13.876], [2.059, 8.61, 8.624], [2.397, 7.105, 10.934], [5.366, 3.629, 8.438], [9.186, 6.517, 9.723], [2.837, 3.448, 8.997], [5.242, 7.624, 9.332], [8.251, 4.642, 6.156], [4.931, 2.703, 10.741], [8.327, 8.825, 10.351], [3.918, 2.401, 14.96], [6.03, 10.327, 8.561], [4.247, 4.987, 6.393], [6.652, 0.326, 9.997], [10.263, 1.562, 8.644], [2.631, 8.526, 10.164], [8.074, 7.434, 7.565], [4.642, 2.486, 6.139], [9.298, 1.867, 5.872], [9.106, 3.44, 5.434], [1.725, 0.5, 13.305], [2.879, 0.58, 6.046], [8.229, 9.858, 13.393], [1.066, 5.141, 12.521], [4.71, 0.629, 8.02], [7.489, 8.835, 5.451], [4.554, 6.084, 15.148], [4.408, 0.924, 6.43], [4.703, 6.97, 12.47], [2.464, 0.586, 11.888], [7.22, 0.104, 7.507], [5.563, 2.262, 15.06], [5.75, 8.758, 8.324], [9.016, 5.047, 7.546], [2.831, 7.26, 6.49], [2.034, 1.93, 11.054], [2.072, 9.813, 10.934], [1.318, 0.357, 6.426], [1.547, 7.996, 7.217], [1.628, 3.188, 10.126], [1.148, 4.437, 11.069], [0.519, 4.122, 13.676], [7.268, 7.373, 6.131], [4.265, 6.544, 6.813], [8.397, 0.368, 14.632], [5.257, 3.793, 6.825], [1.049, 0.831, 7.963], [8.005, 7.244, 10.572], [5.643, 7.14, 6.171], [7.098, 10.354, 5.896], [8.763, 6.6, 14.697], [4.267, 8.554, 10.229], [0.276, 7.023, 7.499], [8.214, 10.407, 10.469], [8.095, 6.8, 12.114], [0.258, 2.907, 9.322], [8.124, 0.929, 5.234], [3.537, 6.172, 11.714], [1.985, 3.904, 16.286], [0.422, 1.857, 23.336], [0.422, 7.112, 23.334], [5.674, 3.01, 23.757], [0.365, 9.736, 18.267], [5.776, 3.388, 18.401], [9.176, 8.262, 23.758], [9.173, 9.697, 22.23], [0.399, 0.727, 19.653], [9.122, 7.256, 20.037], [2.167, 8.26, 23.76], [7.422, 7.114, 23.339], [7.421, 0.608, 21.749], [3.921, 0.608, 21.747], [2.172, 4.446, 22.237], [5.672, 8.261, 23.766], [9.172, 5.82, 23.707], [5.671, 4.693, 19.981], [3.944, 7.556, 17.995], [0.305, 1.963, 17.819], [5.606, 8.635, 18.4], [5.16, 7.784, 14.244], [7.431, 0.847, 19.66], [9.056, 4.685, 20.1], [7.425, 3.334, 21.942], [3.922, 5.859, 21.752], [0.425, 5.851, 21.754], [5.615, 7.22, 19.884], [0.424, 3.325, 21.945], [3.921, 7.11, 23.338], [5.669, 0.57, 23.704], [2.171, 9.695, 22.229], [6.22, 2.35, 13.613], [0.422, 8.575, 21.936], [2.175, 5.818, 23.708], [5.674, 4.45, 22.233], [3.816, 9.054, 14.402], [3.95, 0.865, 19.636], [7.535, 4.839, 18.05], [5.672, 9.698, 22.234], [9.176, 4.448, 22.236], [7.398, 6.125, 19.684], [1.976, 7.206, 19.463], [9.07, 9.985, 20.078], [2.172, 3.412, 18.479], [5.724, 9.936, 20.093], [2.17, 3.007, 23.765], [9.346, 4.13, 16.314], [3.922, 3.333, 21.948], [3.967, 2.367, 18.132], [2.394, 4.672, 20.055], [3.827, 6.183, 19.536], [3.952, 4.832, 17.869], [9.171, 0.567, 23.702], [3.923, 8.582, 21.949], [0.421, 0.601, 21.75], [7.469, 2.262, 18.097], [2.087, 1.947, 19.814], [7.421, 5.86, 21.754], [4.096, 10.077, 18.122], [3.954, 4.433, 15.874], [9.172, 3.009, 23.762], [5.67, 5.819, 23.707], [1.954, 10.086, 16.27], [7.422, 1.864, 23.332], [0.272, 6.148, 19.592], [7.421, 8.582, 21.948], [2.171, 0.565, 23.701], [3.921, 1.86, 23.333], [9.166, 3.412, 18.465], [2.249, 9.973, 20.037], [9.015, 9.289, 16.441], [3.028, 0.297, 14.732], [5.714, 1.982, 19.893], [0.336, 3.469, 15.417], [7.404, 7.415, 18.036], [7.242, 9.95, 15.995], [0.174, 1.738, 15.136], [4.138, 5.12, 10.617], [4.051, 0.562, 12.286], [2.392, 8.951, 18.181], [5.714, 1.46, 11.913], [0.107, 6.433, 12.681], [0.124, 0.155, 16.424], [10.049, 6.877, 17.707], [7.216, 10.087, 17.999], [9.229, 1.971, 19.896], [8.573, 6.162, 16.632], [2.625, 5.444, 12.884], [9.08, 8.625, 18.477], [5.78, 3.53, 16.143], [9.399, 8.756, 13.19], [6.014, 8.544, 16.19], [5.955, 0.882, 15.821]]}, "structure_after_r2SCAN": {"cell_angstrom": [10.5, 10.5, 29.0], "elements": "O O O O O O Si O O O O Si O Si O O O O O O Si Si O O O Si O O Si Si O O Si O O O Si Si O O O Si O Si O Si O O O O O Si Si Si O O Si Si O Si O Si O Si O O O Si O O O Si O Hf Hf O O Hf O Hf Hf O O Hf O O Hf O O O O O Hf Hf Hf O O O O O O Hf O Hf O O O Hf O Hf O Hf Hf Hf O O Hf O O O O O O Hf O O O O O O O O Hf O O O Hf Hf O O Hf Hf O O Sc O Nb O Nb O O O Sc Sc O Sc O O O Sc O Sc O O O O", "tags": "0111001010010010101010111001010000101100101101000110011100100100110111011222112211222222211111112221222212221112211111212111122211211221212221111111111111111111111111", "positions_angstrom": [[5.513, 0.102, 5.547], [9.431, 0.668, 9.769], [0.371, 4.212, 18.351], [6.501, 6.929, 10.05], [1.048, 9.253, 6.31], [4.401, 6.578, 8.435], [4.334, 3.728, 9.697], [0.268, 1.223, 5.506], [8.044, 0.206, 12.063], [9.171, 1.807, 7.492], [7.974, 6.078, 5.378], [9.219, 7.012, 13.243], [6.774, 4.021, 6.356], [9.333, 6.546, 8.119], [6.868, 8.989, 13.85], [2.059, 8.61, 8.624], [2.399, 7.074, 10.904], [5.366, 3.629, 8.438], [9.188, 6.49, 9.717], [2.837, 3.448, 8.997], [5.241, 7.624, 9.332], [8.251, 4.642, 6.156], [4.927, 2.657, 10.712], [8.35, 8.797, 10.313], [3.883, 2.206, 14.902], [6.03, 10.327, 8.561], [4.247, 4.987, 6.393], [6.672, 0.297, 10.002], [10.263, 1.562, 8.644], [2.632, 8.502, 10.155], [8.074, 7.434, 7.565], [4.642, 2.486, 6.139], [9.298, 1.867, 5.872], [9.106, 3.44, 5.434], [1.706, 0.397, 13.245], [2.879, 0.58, 6.046], [8.252, 9.764, 13.404], [1.057, 5.069, 12.513], [4.71, 0.629, 8.02], [7.489, 8.835, 5.451], [4.526, 5.931, 15.092], [4.408, 0.924, 6.43], [4.702, 6.914, 12.421], [2.45, 0.543, 11.842], [7.22, 0.104, 7.507], [5.522, 2.071, 15.021], [5.75, 8.758, 8.324], [9.016, 5.047, 7.546], [2.831, 7.26, 6.49], [2.022, 1.904, 11.034], [2.036, 9.791, 10.881], [1.318, 0.357, 6.426], [1.547, 7.996, 7.217], [1.631, 3.17, 10.112], [1.152, 4.418, 11.04], [0.516, 3.998, 13.616], [7.268, 7.373, 6.131], [4.265, 6.544, 6.813], [8.435, 0.225, 14.681], [5.257, 3.793, 6.825], [1.049, 0.831, 7.963], [8.007, 7.223, 10.554], [5.643, 7.14, 6.171], [7.098, 10.354, 5.896], [8.71, 6.441, 14.643], [4.267, 8.55, 10.229], [0.276, 7.023, 7.499], [8.238, 10.374, 10.473], [8.082, 6.762, 12.085], [0.259, 2.911, 9.302], [8.124, 0.929, 5.234], [3.52, 6.128, 11.691], [1.951, 3.724, 16.204], [0.336, 1.588, 23.246], [0.337, 6.842, 23.244], [5.589, 2.741, 23.667], [0.278, 9.48, 18.169], [5.695, 3.138, 18.339], [9.09, 7.992, 23.668], [9.087, 9.428, 22.14], [0.314, 0.47, 19.559], [9.048, 6.994, 19.966], [2.081, 7.99, 23.67], [7.336, 6.844, 23.249], [7.336, 0.338, 21.659], [3.836, 0.338, 21.657], [2.086, 4.177, 22.147], [5.587, 7.992, 23.676], [9.087, 5.55, 23.617], [5.602, 4.435, 19.911], [3.86, 7.305, 17.914], [0.205, 1.683, 17.744], [5.517, 8.378, 18.317], [5.143, 7.658, 14.22], [7.349, 0.601, 19.591], [8.977, 4.422, 20.01], [7.34, 3.064, 21.852], [3.836, 5.59, 21.662], [0.34, 5.581, 21.664], [5.534, 6.964, 19.796], [0.338, 3.055, 21.855], [3.836, 6.84, 23.248], [5.584, 0.3, 23.614], [2.085, 9.425, 22.139], [6.207, 2.182, 13.589], [0.336, 8.305, 21.846], [2.089, 5.548, 23.618], [5.588, 4.181, 22.143], [3.832, 8.954, 14.352], [3.861, 0.603, 19.544], [7.468, 4.587, 17.97], [5.586, 9.429, 22.145], [9.09, 4.179, 22.146], [7.319, 5.869, 19.602], [1.885, 6.943, 19.368], [8.986, 9.724, 19.991], [2.108, 3.162, 18.402], [5.634, 9.676, 20.002], [2.084, 2.737, 23.675], [9.291, 3.88, 16.225], [3.837, 3.063, 21.858], [3.89, 2.112, 18.052], [2.321, 4.416, 19.968], [3.741, 5.94, 19.464], [3.912, 4.6, 17.804], [9.085, 0.298, 23.612], [3.837, 8.312, 21.859], [0.336, 0.331, 21.661], [7.387, 2.011, 18.029], [1.999, 1.693, 19.724], [7.335, 5.591, 21.664], [4.004, 9.826, 18.021], [3.919, 4.276, 15.809], [9.087, 2.74, 23.672], [5.585, 5.55, 23.617], [1.846, 9.822, 16.173], [7.337, 1.594, 23.242], [0.191, 5.873, 19.505], [7.336, 8.312, 21.858], [2.085, 0.295, 23.611], [3.835, 1.59, 23.243], [9.09, 3.146, 18.378], [2.164, 9.712, 19.938], [8.929, 9.006, 16.375], [2.947, 0.152, 14.716], [5.627, 1.724, 19.813], [0.312, 3.279, 15.331], [7.337, 7.169, 17.964], [7.192, 9.739, 15.961], [0.266, 1.54, 15.068], [4.135, 5.081, 10.608], [4.037, 0.49, 12.202], [2.291, 8.692, 18.08], [5.699, 1.38, 11.863], [0.095, 6.352, 12.678], [0.025, -0.079, 16.321], [9.976, 6.599, 17.637], [7.14, 9.85, 17.934], [9.148, 1.716, 19.822], [8.494, 5.915, 16.564], [2.61, 5.405, 12.863], [9.015, 8.364, 18.415], [5.726, 3.34, 16.092], [9.418, 8.655, 13.214], [5.961, 8.319, 16.128], [5.922, 0.685, 15.764]]}, "run_times": ["melt and quench of 2 cells with the learned potential PET-MAD, 64 runs (166 atoms): 2,977 to 4,756 s each on 4 vCPUs (AMD EPYC, Intel Xeon).", "r²SCAN relaxation, 128 runs (166 atoms): 106 to 1,069 s each on 16 vCPUs (AMD EPYC, Intel Xeon).", "HSE06 single point, 4 runs (166 atoms): 467 to 502 s each on 16 vCPUs (AMD EPYC)."]}